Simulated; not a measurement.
{"formula": "Am2(CN2)3", "space_group": "C2/m", "property": "electric field gradients and quadrupole couplings", "method": {"name": "r²SCAN", "program": "dft", "known_error": "In our tests on 74 crystals, none a known magnet or with a U, 83 quadrupole couplings lay typically 10% from the measured ones, but small ones can be far off, and in four salts with nearly degenerate d orbitals Fe's Mössbauer splittings were mostly 1.6 to 3 times too large."}, "notes": ["The gradients are for atoms at rest. Vzz is the tensor's principal value of largest size. A coupling is the size of eQVzz/h, for the isotope's tabulated quadrupole moment Q (Stone, IAEA, INDC(NDS)-0833, 2021). A site's number counts its element's sites in the structure's order.", "Spin–orbit coupling is left out, which can move the gradients at and beside Am. In our tests it moved some heavy elements' by next to nothing, and Bi's in Bi₂Se₃ by over half.", "The gradients are those of the magnetic state, whose order, uneven filling of the orbitals or slight distortion can give a site a gradient or an asymmetry that the structure's symmetry forbids. Where it makes a site's atoms differ, the largest is given. An NQR line leaves out the hyperfine field of that order, which would split it.", "The remaining notes are on the crystal's structure and ground state.", "Nearly all the compounds of Am from which the hull is built are copies of like elements' compounds, so a missing competing phase is likelier than usual.", "A partly filled 5f shell has several states in r²SCAN, and a calculation can end in one that is up to 0.1 eV per atom above the lowest, with another gap and another ranking of the magnetic orders. In our tests, r²SCAN's volumes for metals with moments on americium ran from 4 to 15% too large. In our tests against measurement, r²SCAN bound trivalent americium too weakly, by about 0.8 eV for each Am atom, and tetravalent by 0.4. So it can make americium divalent where it really isn't.", "The ground state's moments on americium are the spins alone, without the orbital moments that spin–orbit coupling brings. In trivalent americium, the usual kind, the orbital moment cancels the spin, so americium may really have no moment.", "DFT can miss strong correlation in the 5f bands of americium, so the real states at the Fermi level may be quite different.", "Without a U, r²SCAN can turn an insulating salt or complex with moments into a metal.", "r²SCAN can give a metal moments that are too large, or that the real one lacks, and can choose the wrong order."], "caution": "Some of these results are doubtful; see the notes after them.", "structure": {"cell": {"a": 14.646, "b": 3.943, "c": 5.294, "beta": 95.89}, "sites": [["Am", "4i", 0.1353, 0, 0.5649], ["C", "2a", 0, 0, 0], ["C", "4i", 0.3299, 0, 0.9167], ["N", "4i", 0.0096, 0, 0.2324], ["N", "4i", 0.3125, 0, 0.6822], ["N", "4i", 0.3441, 0, 0.1461]], "relaxed_in": "r²SCAN", "starting_structure": "a guess, made by putting other elements into another crystal's structure, with its cell estimated from like compounds, by learned potentials and a fit to DFT's volumes"}, "values": {"sites": {"Am": {"Vzz_1e21_V_per_m2": null}, "C1": {"Vzz_1e21_V_per_m2": -4.02, "asymmetry": 0.29}, "C2": {"Vzz_1e21_V_per_m2": -4.0, "asymmetry": 0.19}, "N1": {"Vzz_1e21_V_per_m2": -1.54, "asymmetry": 0.64, "Vzz_axis": "along b", "isotope": "14N", "quadrupole_coupling_size_MHz": 0.759, "highest_NQR_line_MHz": 0.691}, "N2": {"Vzz_1e21_V_per_m2": 1.88, "asymmetry": 0.3, "Vzz_axis": "towards a neighbouring C", "isotope": "14N", "quadrupole_coupling_size_MHz": 0.927, "highest_NQR_line_MHz": 0.766}, "N3": {"Vzz_1e21_V_per_m2": 0.54, "asymmetry": 0.88, "Vzz_axis": "towards a neighbouring C", "isotope": "14N", "quadrupole_coupling_size_MHz": 0.269, "highest_NQR_line_MHz": 0.261}}}, "ground_state": {"method": "r²SCAN", "program": "dft", "energy_above_hull_meV_per_atom": 0, "magnetic_order": "ferromagnetic", "kind_of_order_is_decided_in_this_method": false}, "notes_on_the_results": {"notes": ["In 10²¹ V/m², Vzz comes out as −9.68 (asymmetry 0.80) at Am. That isn't given as a value, since the f shell may be partly filled, and this calculation can't be relied on for which of its orbitals are filled.", "By Löwdin's projections, N1's p orbital along the axis of Vzz holds 1.40 electrons, and the two across it 1.34 each on average; N2's p orbital along the axis of Vzz holds 1.30 electrons, and the two across it 1.40 each on average; N3's p orbital along the axis of Vzz holds 1.33 electrons, and the two across it 1.36 each on average. These counts move charge from anions to cations, so they compare only between sites with like neighbours, and to about 0.03 electron. In our tests an imbalance of under 0.2 electron followed the gradient poorly.", "At C1 and C2, a coarser mesh of k-points may change the gradient by up to a quarter, or by 0.04 × 10²¹ V/m² where it is small.", "Where the asymmetry is near 1, Vzz's sign and axis say little.", "The remaining notes are on the crystal's structure and ground state.", "The magnetic order is undecided, since the lowest states are too close to rank with confidence.", "Spin–orbit coupling takes the ground state's density of states at the Fermi level from 0.11 to 0.35 per eV per atom."]}, "run_times": {"this_property": ["r²SCAN single point with electric field gradients, 2 runs (11 atoms, spin-polarised): 62 s (640 k-points) and 75 s (1,296 k-points) on 16 vCPUs (Intel Xeon).", "r²SCAN single point (11 atoms, 640 k-points, spin-polarised): 57 s on 16 vCPUs (Intel Xeon).", "Together these used 52 vCPU-minutes."]}}